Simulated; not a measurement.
{"formula": "SrY2F8", "space_group": "P4/mmm", "property": "refractive index and optical absorption", "method": {"name": "r²SCAN by independent particles, moved to HSE06's gap, without excitons, local fields, phonons or spin–orbit coupling", "program": "dft", "known_error": "In our tests on 54 crystals with direct gaps over 1.2 eV, it missed the refractive index measured below the gap by 3% on average, while Abbe numbers were about a quarter too high, and absorption near the edge was often only half the measured."}, "notes": ["The onsets rest on HSE06's gap, which is too narrow in such halides, and leave out excitons, which lower a real edge and so take back part of that error. In our tests on five, that gap lay from 1.5 eV under the measured edge of absorption to 0.3 above it.", "The remaining notes are on the crystal's structure and ground state.", "The gap of a halide in r²SCAN is typically 25 to 35% too narrow, by our tests."], "caution": "The crystal's structure or ground state is in some doubt; see the notes after the results.", "values": {"refractive_index_at_long_wavelengths": 1.47, "electronic_permittivity": 2.15, "refractive_index_at_589_nm": 1.47, "birefringence_at_long_wavelengths": 0.002, "birefringence_at_589_nm": 0.002, "abbe_number": 98, "onset_of_direct_absorption_at_1_per_μm_eV": 9.63, "onset_above_band_gap_eV": 0.65, "onset_of_direct_absorption_at_10_per_μm_eV": 10.25, "direct_absorption_at_589_nm_per_μm": 0, "efficiency_of_an_ideal_solar_cell_0.5_μm_thick_by_direct_absorption_percent": 0.0}, "structure": {"cell": {"a": 5.383, "c": 5.855}, "sites": [["Sr", "1a", 0, 0, 0], ["Y", "2e", 0, 0.5, 0.5], ["F", "8r", 0.2444, 0.2444, 0.2843]], "relaxed_in": "r²SCAN", "starting_structure": "a calculated one from the Alexandria database"}, "ground_state": {"method": "r²SCAN", "program": "dft", "energy_above_hull_meV_per_atom": 91, "magnetic_order": "none"}, "notes_on_the_results": {"notes": ["Every transition is moved up by 1.44 eV, which makes the least direct gap 8.98 eV, as in HSE06. That is also its band gap.", "The transition across r²SCAN's least direct gap, at Γ, is forbidden or nearly so: its Kane energy 2|p|²/m is under 0.01 eV. The first transition at that point whose mean Kane energy is 1 eV or more lies 0.64 eV higher.", "Direct absorption that is under 1 per μm, but can still matter in a thick piece, begins at the least direct gap of 8.98 eV.", "Some polarisation reaches 1 per μm at 9.62 eV, and at 9.80 eV all of them do, a spread of 0.18 eV. By axis, it is first reached at 9.62 eV across c and 9.80 eV along c.", "Up to 16 eV, the mean ε₂, smoothed by 0.1 eV, has peaks of 2.4 at 11.5 eV, 3.4 at 12.8 eV and 3.6 at 13.5 eV.", "The remaining notes are on the crystal's structure and ground state.", "Another structure of this formula, one built by analogy with a form of BaY₂F₈, in space group C2/m, lies 68 meV per atom below the crystal."]}, "run_times": {"this_property": ["HSE06 single point (11 atoms, 32 k-points): 6 s on 16 vCPUs (AMD EPYC).", "r²SCAN single point with independent-particle optics (11 atoms, 96 k-points, 48-point k-mesh for the optics, 103 bands, k·p interpolation between the k-points): 39 s on 4 vCPUs (AMD EPYC).", "r²SCAN single point with independent-particle optics (11 atoms, 96 k-points, 1 k-point for the optics, 44 empty bands): 7 s on 4 vCPUs (AMD EPYC).", "Together these used 4.7 vCPU-minutes."]}}